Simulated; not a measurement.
{"material": "amorphous SiO₂/largely crystalline HfO₂ with an oxide layer of 75% C and 25% La", "family": "dipole layers between amorphous silica and largely crystalline hafnia", "design": {"dopant": "La", "codopant": "C", "share": 75}, "added_cations_1e14_per_cm2": {"C": 5.44, "La": 1.81}, "method": "Learned potentials made this structure. NEP89 quenched the two films, and PET-MAD relaxed them, and then, with every mass set to 25 u, melted the middle of the stack at 5000 K, held it at 3200 K for 4.5 ps, cooled it to 1400 K in 9 ps and then to 100 K, and relaxed it. r²SCAN at 500 eV (PAW, Γ point, dipole correction) then relaxed it for up to 12 steps, towards 0.12 eV/Å. Atoms tagged 0 stayed where the potentials put them, and those tagged 2 moved as one body. The undoped stacks' and crystalline oxides' values were calculated beforehand in the DFT code, with the same PAW files. A threshold shift is the vacuum step of a blank, which is the same stack with a layer of HfO₂, less this stack's. In trials with C alone, no chain of bonds joined the silica to the hafnia in 12 of 16 cells. The shift of such a cell is that of two separate faces with the oxide between them, and not of a bonded gate stack. About half of the carbon was free CO₂.", "check_against_measurements": "This method missed its check: for six elements, differences between mean shifts were 0.32 V off, where 0.25 was allowed and predicting no change gives 0.44. That supports a large change's direction, and not its size. The other quantities are unchecked.", "limits": "There is no silicon channel, gate metal or fixed charge, and the layer was put at the interface by hand. The potentials have no explicit long-range electrostatics. PET-MAD's energies favour large dipoles more than r²SCAN's do, so it probably exaggerates differences between layers. The slab's free faces can set its gap. The melt's height is fixed by an assumed volume for each oxide, which the added thickness mostly repeats.", "note": "This is one small glass. Its step scatters from glass to glass by 0.6 to 1.2 V, depending on the layer, so only the mean of many is a prediction. A state's shares are as the DFT code divides it among the atoms, and another division would give other shares.", "zero_of_the_shifts": "The blank only adds HfO₂ to HfO₂, which should shift nothing, yet its vacuum step lies 0.26 ± 0.05 V from that of the stack with no layer, for an unknown cause. So the zero of these shifts is unsure by about that much, and those from the blank were mostly more negative than the measured ones.", "r2SCAN": {"vacuum_step_hafnia_less_silica_eV": 0.69, "slab_gap_eV": 1.882, "highest_filled_state_shares": {"O": 0.95, "Si": 0.0, "Hf": 0.02, "La": 0.0, "C": 0.03}, "lowest_empty_state_shares": {"O": 0.46, "Si": 0.06, "Hf": 0.0, "La": 0.0, "C": 0.48}, "threshold_shift_V": -1.716, "largest_force_left_eV_per_angstrom": 1.92, "dopants": {"C": {"effective_coordination_number": 2.45, "oxygen_bond_angstrom": 1.226, "share_of_its_oxygens_on_Si": 0.2, "share_of_its_oxygens_on_Hf": 0.33}, "La": {"effective_coordination_number": 5.2, "oxygen_bond_angstrom": 2.383, "share_of_its_oxygens_on_Si": 0.17, "share_of_its_oxygens_on_Hf": 0.67}}, "Si_O_Si_bridges": 45, "oxygens_on_one_Si": 6, "O_O_bonds": 0}, "structure_from_the_learned_potentials": {"cell_angstrom": [10.5, 10.5, 30.0], "elements": "O Si O Si O O O O O O Si O Si O O O O Si O Si O O O Si O O Si O O O O Si Si Si O O Si O Si O O O O O O O Si Si Si O Si O Si Si O Si O O O O Si O Si Si O O O O O O Si O O Hf O O O O O O O Hf O O Hf O O Hf Hf Hf Hf O O O O O Hf O O O O O Hf O Hf Hf Hf O Hf O Hf Hf O O O Hf O Hf Hf O O O O Hf O O O O O O Hf O O Hf O O Hf O O Hf Hf O O O La O O La O O O O O O C C C O O C O O O C C O O", "tags": "10001100010110110101101110011001111100011100111000100111100001000000010011211212221112221112221121211221212112211211211221221222211222112112221111111111111111111111111", "positions_angstrom": [[1.806, 3.357, 10.176], [8.499, 0.38, 6.397], [6.005, 5.307, 7.989], [9.253, 5.872, 6.932], [6.82, 2.486, 11.952], [7.08, 3.839, 9.792], [2.183, 1.842, 8.178], [8.112, 10.235, 7.84], [0.698, 2.908, 6.257], [6.229, 9.06, 9.524], [9.8, 2.844, 7.104], [10.344, 5.491, 10.282], [1.079, 2.08, 9.355], [5.594, 0.103, 7.37], [3.661, 3.709, 12.251], [8.758, 0.788, 11.469], [1.512, 9.627, 7.846], [5.882, 8.863, 11.102], [10.091, 1.973, 8.441], [9.512, 6.763, 9.72], [4.4, 3.96, 9.731], [7.318, 10.379, 5.385], [6.764, 1.048, 9.692], [3.17, 4.151, 10.814], [6.29, 10.243, 11.869], [7.854, 5.862, 6.1], [1.434, 7.113, 6.083], [4.324, 9.368, 14.35], [2.757, 8.336, 9.781], [1.994, 0.681, 5.817], [9.397, 4.352, 7.47], [0.287, 8.081, 11.871], [10.362, 0.63, 11.796], [0.667, 3.036, 13.756], [10.025, 6.738, 12.504], [4.499, 8.125, 11.5], [5.011, 2.874, 6.182], [5.503, 6.865, 5.882], [4.252, 7.87, 5.89], [10.189, 8.086, 10.322], [1.87, 7.791, 12.084], [0.75, 0.909, 10.45], [9.069, 6.907, 8.195], [4.816, 9.271, 5.174], [0.01, 9.589, 12.362], [3.025, 5.837, 10.771], [7.351, 3.908, 11.366], [2.5, 8.381, 8.238], [2.096, 2.129, 6.573], [8.59, 2.023, 6.374], [3.071, 7.415, 11.061], [5.71, 4.23, 5.601], [5.738, 3.947, 8.865], [10.16, 5.182, 11.904], [8.806, 4.256, 11.92], [7.18, 1.016, 11.267], [0.746, 4.339, 12.698], [1.685, 7.072, 7.702], [0.053, 6.23, 5.964], [9.991, 10.393, 6.091], [1.025, 9.971, 6.316], [6.6, 5.452, 11.838], [6.66, 10.376, 8.552], [6.28, 5.552, 6.388], [3.852, 8.416, 7.356], [5.303, 1.534, 5.3], [3.381, 3.003, 6.148], [5.571, 2.79, 7.726], [1.128, 8.597, 5.488], [0.377, 1.665, 12.894], [5.718, 0.02, 5.747], [2.946, 6.941, 5.397], [4.586, 3.532, 17.234], [0.986, 9.388, 19.37], [6.356, 9.258, 23.006], [3.291, 8.063, 18.735], [5.536, 0.328, 18.287], [6.353, 4.011, 23.008], [6.284, 5.7, 19.039], [8.106, 3.685, 24.819], [8.105, 8.936, 24.82], [4.604, 5.125, 23.301], [9.726, 5.428, 19.003], [8.007, 0.854, 17.486], [9.862, 1.409, 20.746], [9.854, 9.259, 23.003], [1.112, 1.242, 24.766], [8.104, 10.374, 23.293], [2.765, 1.343, 20.733], [6.036, 2.078, 17.388], [8.132, 9.692, 19.254], [9.858, 1.284, 22.812], [4.606, 1.242, 24.766], [2.852, 4.012, 23.008], [3.914, 0.92, 13.36], [1.065, 10.495, 21.201], [4.606, 10.373, 23.294], [6.461, 7.815, 15.243], [1.103, 3.683, 24.826], [0.378, 5.865, 16.026], [8.238, 0.07, 21.049], [6.355, 6.535, 22.817], [2.854, 7.789, 24.398], [8.053, 5.714, 21.056], [2.854, 2.536, 24.393], [4.65, 4.3, 19.088], [9.855, 2.538, 24.394], [1.063, 2.479, 20.683], [4.603, 9.565, 19.498], [1.1, 8.936, 24.82], [1.105, 5.123, 23.301], [9.98, 6.548, 20.639], [9.42, 8.264, 19.676], [2.857, 1.289, 22.806], [10.022, 0.232, 19.068], [2.885, 6.647, 20.633], [4.6, 3.683, 24.822], [6.172, 6.788, 20.725], [9.251, 2.408, 16.313], [9.858, 4.008, 23.007], [8.098, 1.246, 24.764], [1.122, 5.365, 21.138], [1.111, 6.495, 24.77], [1.103, 10.375, 23.293], [6.288, 3.076, 19.267], [2.859, 6.539, 22.814], [2.853, 9.263, 23.011], [9.854, 6.534, 22.816], [8.107, 6.494, 24.772], [4.46, 7.91, 20.898], [7.918, 4.336, 19.127], [6.353, 1.285, 22.808], [4.606, 8.932, 24.82], [6.356, 7.786, 24.398], [6.886, 7.671, 11.817], [8.95, 2.978, 20.068], [9.855, 7.791, 24.396], [4.649, 5.35, 21.11], [4.456, 0.148, 21.141], [6.353, 2.537, 24.391], [8.107, 5.124, 23.299], [4.605, 6.492, 24.776], [7.843, 3.514, 17.222], [1.422, 8.445, 17.586], [1.158, 3.957, 18.941], [8.447, 9.229, 17.084], [2.695, 0.03, 19.182], [4.196, 3.338, 14.571], [7.964, 6.405, 10.369], [9.083, 0.357, 15.632], [6.538, 8.544, 19.661], [0.248, 2.61, 17.384], [3.198, 7.516, 16.548], [1.994, 2.953, 14.619], [9.808, 5.97, 15.596], [5.882, 6.852, 14.996], [7.156, 6.51, 11.347], [1.224, 7.806, 20.582], [5.319, 5.872, 14.706], [2.645, 7.97, 17.514], [2.96, 5.484, 19.014], [8.734, 6.06, 15.172], [3.459, 2.884, 19.771], [8.512, 10.405, 16.67], [4.129, 10.396, 13.873], [9.82, 3.248, 14.636], [5.794, 1.962, 15.451]]}, "structure_after_r2SCAN": {"cell_angstrom": [10.5, 10.5, 30.0], "elements": "O Si O Si O O O O O O Si O Si O O O O Si O Si O O O Si O O Si O O O O Si Si Si O O Si O Si O O O O O O O Si Si Si O Si O Si Si O Si O O O O Si O Si Si O O O O O O Si O O Hf O O O O O O O Hf O O Hf O O Hf Hf Hf Hf O O O O O Hf O O O O O Hf O Hf Hf Hf O Hf O Hf Hf O O O Hf O Hf Hf O O O O Hf O O O O O O Hf O O Hf O O Hf O O Hf Hf O O O La O O La O O O O O O C C C O O C O O O C C O O", "tags": "10001100010110110101101110011001111100011100111000100111100001000000010011211212221112221112221121211221212112211211211221221222211222112112221111111111111111111111111", "positions_angstrom": [[1.747, 3.415, 10.093], [8.499, 0.38, 6.397], [6.005, 5.307, 7.989], [9.253, 5.872, 6.932], [6.77, 2.494, 11.93], [7.08, 3.823, 9.77], [2.183, 1.842, 8.178], [8.112, 10.235, 7.84], [0.698, 2.908, 6.257], [6.213, 9.065, 9.511], [9.8, 2.844, 7.104], [10.282, 5.521, 10.328], [1.065, 2.089, 9.35], [5.594, 0.103, 7.37], [3.512, 3.667, 12.19], [8.694, 0.76, 11.361], [1.512, 9.627, 7.846], [5.832, 8.884, 11.094], [10.091, 1.973, 8.441], [9.456, 6.782, 9.739], [4.393, 3.981, 9.717], [7.318, 10.379, 5.385], [6.708, 1.068, 9.659], [3.116, 4.172, 10.758], [6.222, 10.27, 11.842], [7.854, 5.862, 6.1], [1.434, 7.113, 6.083], [4.494, 9.359, 14.365], [2.726, 8.352, 9.778], [1.994, 0.681, 5.817], [9.397, 4.352, 7.47], [0.224, 8.113, 11.891], [10.283, 0.646, 11.756], [0.286, 3.054, 13.787], [9.916, 6.805, 12.524], [4.451, 8.146, 11.484], [5.011, 2.874, 6.182], [5.503, 6.865, 5.882], [4.252, 7.87, 5.89], [10.124, 8.11, 10.332], [1.802, 7.779, 12.058], [0.737, 0.931, 10.448], [9.069, 6.907, 8.195], [4.816, 9.271, 5.174], [-0.026, 9.63, 12.344], [2.991, 5.856, 10.73], [7.262, 3.932, 11.359], [2.5, 8.381, 8.238], [2.096, 2.129, 6.573], [8.59, 2.023, 6.374], [3.024, 7.426, 11.063], [5.71, 4.23, 5.601], [5.738, 3.947, 8.865], [10.046, 5.248, 11.955], [8.674, 4.361, 11.929], [7.118, 1.028, 11.24], [0.573, 4.364, 12.762], [1.685, 7.072, 7.702], [0.053, 6.23, 5.964], [9.991, 10.393, 6.091], [1.025, 9.971, 6.316], [6.462, 5.485, 11.738], [6.66, 10.376, 8.552], [6.28, 5.552, 6.388], [3.852, 8.416, 7.356], [5.303, 1.534, 5.3], [3.381, 3.003, 6.148], [5.571, 2.79, 7.726], [1.128, 8.597, 5.488], [0.177, 1.723, 12.839], [5.718, 0.02, 5.747], [2.946, 6.941, 5.397], [3.883, 3.206, 16.978], [0.026, 9.178, 18.946], [5.442, 9.015, 22.658], [2.748, 7.908, 17.922], [5.087, -0.012, 18.169], [5.439, 3.769, 22.659], [5.386, 5.447, 18.703], [7.192, 3.442, 24.47], [7.191, 8.694, 24.471], [3.689, 4.883, 22.952], [8.857, 5.279, 18.651], [7.3, 0.736, 17.091], [8.976, 1.178, 20.399], [8.94, 9.017, 22.654], [0.198, 1.0, 24.417], [7.19, 10.132, 22.944], [1.878, 1.027, 20.38], [5.397, 1.826, 17.228], [7.133, 9.573, 18.871], [8.943, 1.042, 22.463], [3.692, 1.0, 24.417], [1.938, 3.77, 22.66], [3.455, 0.698, 13.39], [0.154, 10.216, 20.817], [3.692, 10.13, 22.945], [5.185, 7.527, 16.415], [0.189, 3.44, 24.478], [0.03, 5.48, 16.218], [7.32, -0.122, 20.678], [5.441, 6.293, 22.468], [1.94, 7.546, 24.049], [7.165, 5.49, 20.691], [1.94, 2.294, 24.044], [3.795, 4.0, 18.836], [8.941, 2.296, 24.045], [0.206, 2.206, 20.336], [3.756, 9.257, 19.143], [0.186, 8.694, 24.472], [0.19, 4.881, 22.952], [9.083, 6.401, 20.278], [8.535, 8.096, 19.314], [1.943, 1.047, 22.457], [9.08, 0.04, 18.711], [1.969, 6.303, 20.34], [3.686, 3.44, 24.473], [5.279, 6.532, 20.385], [8.44, 2.281, 15.946], [8.944, 3.766, 22.658], [7.184, 1.004, 24.415], [0.206, 5.14, 20.789], [0.197, 6.253, 24.421], [0.189, 10.133, 22.944], [5.5, 2.848, 19.05], [1.945, 6.296, 22.465], [1.939, 9.021, 22.662], [8.94, 6.292, 22.468], [7.192, 6.252, 24.423], [3.506, 7.619, 20.425], [7.092, 4.176, 18.847], [5.439, 1.043, 22.459], [3.692, 8.69, 24.471], [5.442, 7.544, 24.049], [6.849, 7.696, 11.774], [8.165, 2.808, 19.722], [8.941, 7.549, 24.047], [3.75, 5.062, 20.787], [3.56, -0.149, 20.794], [5.439, 2.295, 24.042], [7.192, 4.882, 22.95], [3.691, 6.25, 24.427], [7.05, 3.354, 16.945], [0.669, 8.338, 17.201], [0.258, 3.725, 18.638], [7.627, 9.095, 16.667], [1.857, -0.279, 18.828], [3.733, 3.21, 14.558], [7.884, 6.425, 10.314], [8.32, 0.228, 15.219], [5.719, 8.258, 19.444], [-0.606, 2.34, 17.052], [2.222, 7.587, 15.765], [1.52, 2.945, 14.755], [9.493, 5.874, 15.848], [4.805, 6.639, 15.762], [7.066, 6.533, 11.285], [0.403, 7.541, 20.047], [4.548, 5.704, 15.072], [1.899, 7.936, 16.899], [2.133, 5.235, 18.664], [8.459, 6.229, 15.456], [2.591, 2.569, 19.413], [7.753, 10.263, 16.264], [4.005, 10.296, 13.907], [9.315, 3.227, 14.421], [5.302, 1.739, 15.262]]}, "run_times": ["melt and quench of 2 cells with the learned potential PET-MAD, 64 runs (167 atoms): 2,798 to 6,594 s each on 4 vCPUs (AMD EPYC, Intel Xeon).", "r²SCAN relaxation, 121 runs (167 atoms): 194 to 1,022 s each on 16 vCPUs (AMD EPYC, Intel Xeon).", "HSE06 single point, 4 runs (167 atoms): 457 to 934 s each on 16 vCPUs (AMD EPYC, Intel Xeon)."]}